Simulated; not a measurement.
{"formula": "Pd7Cu", "space_group": "Fm-3m", "property": "Bader charges", "method": {"name": "r²SCAN, with Bader's analysis of the density", "program": "our DFT code", "known_error": "In our tests on over 100 crystals, our DFT code's and VASP's mean charges of an element differed by 0.01 e in the median, and by about 0.3 e at most, in perchlorates, where our DFT code's match a calculation with all the electrons."}, "notes": ["A Bader charge is not an oxidation state: in a salt it's usually smaller, and in an alloy it also counts how the atoms share the space.", "Our own script averages the atoms' charges, and gives any maximum of the density on a bond between two like atoms of a non-metal or metalloid to those atoms.", "Electrons between the atoms, as in an electride, count as an atom's unless the density has a maximum there."], "caution": "The crystal's structure or ground state is in some doubt; see the notes after the results.", "values": {"mean_charges_e": {"Pd": -0.05, "Cu": 0.32}, "mean_basin_volumes_Å3": {"Pd": 15.0, "Cu": 11.4}}, "structure": {"cell": {"a": 7.752}, "sites": [["Pd", "4a", 0, 0, 0], ["Pd", "24d", 0, 0.25, 0.25], ["Cu", "4b", 0.5, 0.5, 0.5]], "relaxed_in": "r²SCAN", "starting_structure": "a calculated one from the Alexandria database"}, "ground_state": {"method": "r²SCAN", "program": "our DFT code", "energy_above_hull_meV_per_atom": 0, "magnetic_order": "ferromagnetic", "kind_of_order_is_decided_in_this_method": false}, "notes_on_the_results": {"notes": ["The remaining notes are on the crystal's structure and ground state.", "The magnetic order is undecided, since the lowest states are too close to rank with confidence. DFT often gives a metal weak moments that the real one lacks, so this one's may not be real."]}, "run_times": {"this_property": ["Our DFT code, r²SCAN single point with Bader charges (8 atoms, 9×9×9 k-mesh, spin-polarised): 39 s on 4 vCPUs (AMD EPYC)."]}}